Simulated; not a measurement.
{"formula": "ZrGeTe4", "space_group": "Cmc2_1", "property": "relaxed structure and ground state", "method": {"name": "optB88-vdW", "program": "VASP 6.6.1", "in_general": "The crystal is relaxed with density functional theory in VASP, a plane-wave PAW code, using optB88-vdW, a nonlocal van der Waals functional, with spin. DFT starts from a learned potential's guess (PET-MAD or PET-OMat) where that lies near the starting structure, and from the starting structure too where the guess goes far. A few collinear magnetic orders are tried wherever a moment survives, and the relaxation keeps the starting symmetry unless such an order lowers it. All this is at 0 K, for perfectly ordered crystals, without zero-point energy, spin–orbit coupling or a Hubbard U. VASP gives the energies, forces and stresses, and our own optimiser moves the atoms and the cell, with the stress corrected for the finite cutoff.", "caveats": ["Spin–orbit coupling, which is left out, may narrow or close this gap. In our tests on 257 tellurides, pooled over methods from PBE and r²SCAN to hybrids and G₀W₀, it took 0.2 eV off the gap in the median, and up to 0.6."]}, "structure": {"cell": {"a": 4.031, "b": 16.285, "c": 11.15}, "sites": [["Zr", "4a", 0, 0.1519, 0], ["Ge", "4a", 0, 0.2719, 0.19], ["Te", "4a", 0, 0.1189, 0.7271], ["Te", "4a", 0, 0.2223, 0.4252], ["Te", "4a", 0, 0.3994, 0.6874], ["Te", "4a", 0, 0.4824, 0.4689]], "relaxed_in": "optB88-vdW", "starting_structure": "a measured one from the Crystallography Open Database", "before_relaxation": {"space_group": "Cmc2_1", "cell": {"a": 3.979, "b": 15.93, "c": 10.996}, "sites": [["Zr", "4a", 0, 0.1516, 0], ["Ge", "4a", 0, 0.2722, 0.1904], ["Te", "4a", 0, 0.1187, 0.7267], ["Te", "4a", 0, 0.221, 0.4236], ["Te", "4a", 0, 0.4, 0.6875], ["Te", "4a", 0, 0.4846, 0.4709]]}}, "values": {"volume_Å3_per_atom": 30.5, "density_g_per_cm3": 6.12, "formation_energy_eV_per_atom": -0.52, "band_gap_eV": 0.28, "least_direct_gap_eV": 0.35, "magnetic_order": "none"}, "measured": ["Measured at 150 K: a = 3.979 Å, b = 15.930 Å and c = 10.996 Å (Lee et al., Acta Crystallographica E, 2007; COD 2215468). The relaxed volume is 5.0% larger. In the measured cell, the relaxed fractional coordinates put every atom within 0.05 Å of its measured place."], "notes_on_the_results": {"notes": ["Relaxed ZrGeTe₄: space group Cmc2_1, 12 atoms in the primitive cell, 30.50 Å³ per atom, 6.12 g/cm³", "Neighbours: Zr has 1 Ge at 2.88 Å and 7 Te (4 at 2.99, 2 at 3.02 and 1 at 3.09 Å). Ge has 5 Te (2 at 2.72, 1 at 2.74 and 2 at 3.44 Å) and 1 Zr at 2.88 Å [2 more Te at 3.58 Å]. Te1 has 2 Ge at 2.72 Å (96° apart) and 1 Zr at 3.09 Å. Te2 has 1 Ge at 2.74 Å and 2 Zr at 2.99 Å. Te3 has 1 Te at 2.79 Å, 2 Zr at 3.02 Å and 2 Ge at 3.44 Å. Te4 has 1 Te at 2.79 Å and 2 Zr at 2.99 Å.", "The strongest bonds, judged by their lengths, form layers, and the shortest contact between those is Te–Te at 3.68 Å.", "DFT ends in this structure both from the starting structure and from a learned potential's guess.", "Formation energy: −0.520 eV per atom, from hcp Zr (space group P6_3/mmc), Ge (space group Fd-3m) and trigonal Te (space group P3_121).", "Magnetism: no moments survive from a start with parallel spins.", "Band gap (optB88-vdW): 0.28 eV, indirect, from the zone-boundary point k = (0, 1, 0) to the zone-boundary point k = (0, 0, 0.5). The least direct gap is 0.35 eV, at the zone-boundary point k = (0, 1, 0). Spin–orbit coupling, which is left out, may narrow or close this gap. In our tests on 257 tellurides, pooled over methods from PBE and r²SCAN to hybrids and G₀W₀, it took 0.2 eV off the gap in the median, and up to 0.6. Here k is in the reciprocal axes of the conventional cell."]}, "run_times": {"this_calculation": ["VASP, optB88-vdW single point, 4 runs (12 atoms): from 80 s (20 k-points, spin-polarised, light settings) to 2.8 min (80 k-points) on 16 vCPUs, summing to 7.6 min.", "The learned potential PET-OMat, finite-difference Hessian to precondition DFT's relaxation, 3 runs (12 atoms): 9 to 11 s each on 4 vCPUs (AMD EPYC), summing to 30 s.", "VASP, optB88-vdW relaxation, 3 runs (12 atoms): from 2.6 min (20 k-points, 4 steps) to 4.8 min (81 k-points, 3 steps) on 16 vCPUs, summing to 11 min.", "VASP, optB88-vdW single point with band energies (12 atoms, 81 k-points, bands at 119 k-points): 3.7 min on 16 vCPUs (AMD EPYC).", "Together these used 6.1 vCPU-hours."]}}